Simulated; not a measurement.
{"formula": "CsCoS2", "space_group": "C2/m", "property": "magnetic ground state among collinear orders", "method": {"name": "r²SCAN+rVV10", "program": "dft", "known_error": "On insulators without a U in our tests, it told rightly whether a magnet has a net moment or is an antiferromagnet in 124 of 135, missed measured ordered moments by 0.4 μB on average, and gave an order to 9 of 22 that really have none. Its competing phases and elements may have used any of our builds. Put on one zero, their energies agreed within 0.13 meV per atom in nine of ten, but about one magnetic run in fifty ended in another state."}, "notes": ["The moments are spins alone, and a site's is that within a sphere whose radius is about 0.4 of its atom's shortest bond.", "r²SCAN's large moments can open a gap in a chalcogenide or pnictide of Fe, Co or Ni that is really a metal, as FeSe is, though a real gap may also be over twice as wide."], "caution": "Some of these results are doubtful; see the notes after them.", "values": {"magnetic_order": "antiferromagnetic", "kind_of_order_is_decided_in_this_method": true, "net_moment_μB_per_formula_unit": 0.0, "site_moments_μB": {"Co": [2.05, -2.05]}, "list_of_orders": [{"order": "spins opposed in all of the Co–Co pairs at 2.70 Å, all at 6.91 Å and all at 7.13 Å", "energy_meV_per_magnetic_atom": -34}, {"order": "the ground state's order (spins opposed in all of the Co–Co pairs at 2.70 Å, none at 6.91 Å and half at 7.13 Å)", "energy_meV_per_magnetic_atom": -33}, {"order": "spins opposed in all of the Co–Co pairs at 2.70 Å, all at 6.91 Å and none at 7.13 Å", "energy_meV_per_magnetic_atom": -32}, {"order": "spins opposed in half of the Co–Co pairs at 2.70 Å, half at 6.91 Å and all at 7.13 Å", "energy_meV_per_magnetic_atom": -27}, {"order": "parallel spins (2.5 μB on Co)", "energy_meV_per_magnetic_atom": 0}]}, "structure": {"cell": {"a": 13.045, "b": 5.381, "c": 7.025, "beta": 117.68}, "sites": [["Cs", "4i", 0.1717, 0, 0.6489], ["Co", "4g", 0, 0.252, 0], ["S", "4i", 0.1491, 0, 0.1216], ["S", "4i", 0.4851, 0, 0.7419]], "relaxed_in": "r²SCAN+rVV10", "starting_structure": "a calculated one from the Alexandria database"}, "ground_state": {"method": "r²SCAN+rVV10", "program": "dft", "energy_above_hull_meV_per_atom": 14}, "notes_on_the_results": {"notes": ["By their coarse meshes of k-points, the list's energies can be several meV off.", "The crystal's relaxation began in space group C2/c with 8 atoms in the primitive cell, and didn't keep that symmetry.", "Spins are opposed in all of the Co–Co pairs at 2.67 Å and in all at 2.71 Å.", "This is the lowest state found from 13 collinear starts. The list's distances and energies, per Co, are from rougher runs with fewer k-points, on the structure to which parallel spins first relaxed. With the two compared states relaxed and with the full k-points, this state lies 64 meV per Co below parallel spins. The order that is lowest in the list ends 4.7 meV per Co above this one. It seems to lack the change of structure that this one has. So that difference may be no coupling of the spins, and the pattern of the opposed spins is in doubt. The list leaves out further states, from −27 up.", "Parallel spins gain 6.3 meV per Co by a distortion that changes the crystal's symmetry, to which an opposed order led, and the comparison allows for that."]}}